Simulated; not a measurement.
{"formula": "LaNiO3", "space_group": "R-3c", "property": "electron–phonon coupling and superconductivity", "method": {"name": "An attempt at harmonic phonons and their coupling to the electrons by linear response in r²SCAN, without spin–orbit coupling, and then at the isotropic Eliashberg equations, with an assumed μ* of 0.13, the conventional value (arXiv:cond-mat/9604124), which we take at the phonons' root mean square energy", "program": "dft", "known_error": "In our tests on 39 superconductors it gave 0.3 to 5.5 times the measured transition temperature, and typically 1.3 times, on 20 its λ was typically 1.5 times the value inferred from experiment, and a few metals that hardly superconduct, or don't, got transitions of up to 12 K."}, "notes": ["The remaining notes are on the crystal's structure and ground state.", "Without a U, r²SCAN can turn an insulating oxide or halide with moments into a metal.", "r²SCAN can give a metal moments that are too large, or that the real one lacks, and can choose the wrong order."], "caution": "Some of these results are doubtful; see the notes after them.", "structure": {"cell": {"a": 5.461, "c": 13.083}, "sites": [["La", "6a", 0, 0, 0.25], ["Ni", "6b", 0, 0, 0], ["O", "18e", 0.447, 0, 0.25]], "relaxed_in": "r²SCAN", "starting_structure": "a measured one from the Crystallography Open Database"}, "values": {"electron_phonon_coupling_lambda": null, "superconducting_temperature_K": null}, "measured": ["The measured resistivity is 125 μΩ cm, at 300 K, by a four-probe method, on a single crystal (Zhang et al., arXiv:1705.00570, 2017).", "The measured Sommerfeld coefficient is 11.7 mJ/K² per mole of formula units, on a single crystal (quoted by Zhang et al., Nature Communications, 2020).", "A measured resistivity includes scattering by defects, and in a magnet by spins.", "A measured coefficient includes the enhancement of the electrons' mass by phonons and by spin fluctuations."], "ground_state": {"method": "r²SCAN", "program": "dft", "energy_above_hull_meV_per_atom": 0, "magnetic_order": "ferromagnetic"}, "notes_on_the_results": {"notes": ["No value is given. The ground state has moments, which a run in PBEsol didn't keep, and this calculation is of the crystal without them.", "The run's numbers follow all the same. They may be far off.", "The DFT code relaxed the crystal again in r²SCAN, where its volume is 1.3% smaller. Linear response gave its harmonic phonons and their coupling to the electrons, on a mesh that stands for a supercell 16 Å wide. The electrons' smearing of 0.4 eV, with which the phonons were calculated, can hide a weak charge-density wave. For the sums over the Fermi surface, the phonons and their coupling were interpolated onto a much denser mesh.", "Coupling: λ = 0.28, with 0.29 states per eV per atom at r²SCAN's Fermi level. The phonons that couple have a logarithmic mean of 30.3 meV and a root mean square of 45.1 meV, so λ⟨ω²⟩ = 576 meV². That product goes inversely as the mass of the atoms that move, so it weighs light atoms most, and compares the strength of scattering only between crystals of like masses. The highest phonon is 74.9 meV.", "Phonons under 42.8 meV give half of λ. By wavevector, the 36% of the zone that couples most strongly gives half. The three lowest of the 30 branches give 20%. By the atoms that move, La gives 0.06, Ni gives 0.04 and O gives 0.18.", "Transition: the isotropic Eliashberg equations give none down to 0.1 K with an assumed repulsion of μ* = 0.13, or even 0.10.", "The coupling makes the electrons 1 + λ = 1.28 times as heavy, and with that their heat capacity over the temperature is γ = 4.36 mJ/(mol K²) per formula unit. The bands alone give a plasma energy of E = 4.1 eV and a Fermi speed of v = 0.50 × 10⁶ m/s, in the mean over directions. With no isotropic transition, no gap, penetration depth or coherence length is given.", "With an eighth of the points on the mesh for the Fermi surface, λ comes out within 1%. The full mesh's density of states is within 3% of the converged one. There were 2 runs, in which the phonons' mesh, the k-points and the Fermi surface's mesh stood for supercells of the following widths. At 13, 39 and 105 Å, some phonons came out imaginary between the calculated wavevectors, and λ was 0.28. The run at 16, 32 and 97 Å gave this result. Since another run had very soft or imaginary phonons, the crystal may be nearly unstable, and the result is rougher than usual. At q = (0, 0, 1.5) and q = (0.5, 0, 0.5) in the reciprocal axes of the cell that is given, where a distortion would double the primitive cell, the phonons are merely interpolated, so an instability there could be missed.", "The remaining notes are on the crystal's structure and ground state.", "The Ni ions lie on a symmetry axis and, by a rough count from the net moment, may have their d level partly filled, and no run started from a Jahn–Teller distortion that alternates from ion to ion. So r²SCAN could have missed a gap that needs such a distortion, or an order of the orbitals or charges."]}, "run_times": {"this_property": ["r²SCAN single point, 2 runs (10 atoms): 8 s (108 k-points) and 13 s (9×9×9 k-mesh) on 4 vCPUs (AMD EPYC).", "r²SCAN relaxation (10 atoms, 7×7×7 k-mesh, 5 steps): 8 s on 16 vCPUs (AMD EPYC).", "r²SCAN DFPT electron–phonon coupling with its ground state, Boltzmann resistivity and Eliashberg equations, 2 runs (10 atoms): 1.8 h (6×6×6 k-mesh, 3×3×3 q-mesh, 18×18×18 fine k- and q-mesh) and 2.7 h (432 k-points, 16-point q-mesh, 8,192-point fine k- and q-mesh) on 60 vCPUs (Intel Xeon).", "Together these used 270 vCPU-hours."]}}